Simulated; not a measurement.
{"formula": "Y2Au4In3", "space_group": "P-3m1", "property": "electric field gradients and quadrupole couplings", "method": {"name": "r²SCAN", "program": "dft", "known_error": "These runs use's own PAW data, which differ from the ground state's."}, "notes": ["The gradients are for atoms at rest. Vzz is the tensor's principal value of largest size. A coupling is the size of eQVzz/h, for the isotope's tabulated quadrupole moment Q (Stone, IAEA, INDC(NDS)-0833, 2021). A site's number counts its element's sites in the structure's order.", "Spin–orbit coupling is left out, which can move the gradients at and beside Au and In. In our tests it moved some heavy elements' by next to nothing, and Bi's in Bi₂Se₃ by over half.", "At Y, In1 and In2, a coarser mesh of k-points may change the gradient by up to a quarter, or by 0.04 × 10²¹ V/m² where it is small."], "structure": {"cell": {"a": 4.872, "c": 9.486}, "sites": [["Y", "2d", "1/3", "2/3", 0.2166], ["Au", "2c", 0, 0, 0.3389], ["Au", "2d", "1/3", "2/3", 0.9053], ["In", "1a", 0, 0, 0], ["In", "2d", "1/3", "2/3", 0.5817]], "relaxed_in": "r²SCAN", "starting_structure": "a calculated one from the Alexandria database"}, "values": {"sites": {"Y": {"Vzz_1e21_V_per_m2": 1.17, "asymmetry": 0.0}, "Au1": {"Vzz_1e21_V_per_m2": 3.04, "asymmetry": 0.0, "Vzz_axis": "along c (along its bonds to Au and In)", "isotope": "197Au", "quadrupole_coupling_size_MHz": 40.2, "highest_NQR_line_MHz": 20.1}, "Au2": {"Vzz_1e21_V_per_m2": 8.31, "asymmetry": 0.0, "Vzz_axis": "along c (along its bonds to In and Y)", "isotope": "197Au", "quadrupole_coupling_size_MHz": 110, "highest_NQR_line_MHz": 54.9}, "In1": {"Vzz_1e21_V_per_m2": 11.4, "asymmetry": 0.0, "isotope": "115In", "quadrupole_coupling_size_MHz": 212, "highest_NQR_line_MHz": 35.4}, "In2": {"Vzz_1e21_V_per_m2": -0.55, "asymmetry": 0.0, "isotope": "115In", "quadrupole_coupling_size_MHz": 10.3, "highest_NQR_line_MHz": 1.72}}}, "ground_state": {"method": "r²SCAN", "program": "dft", "energy_above_hull_meV_per_atom": 74, "magnetic_order": "none"}, "notes_on_the_results": {"notes": ["By Löwdin's projections in the DFT code, Au1's d orbitals hold 9.65 electrons, and dxy + dx²−y² − (dxz + dyz)/2 − dz² is −0.04, with z along the axis of Vzz; Au2's d orbitals hold 9.64 electrons, and dxy + dx²−y² − (dxz + dyz)/2 − dz² is +0.01, with z along the axis of Vzz. These counts move charge from anions to cations, so they compare only between sites with like neighbours, and to about 0.03 electron. A positive imbalance makes Vzz more positive, but uneven p orbitals, which aren't counted, often outweigh it.", "The gradient at Au1 and Au2 is less sure than the known error says. Those of linear gold(I) were 11 to 38% too small, and those of square-planar gold(III) up to 1.9 mm/s off, most of all where the measured one is near zero."]}, "run_times": {"this_property": ["r²SCAN single point with electric field gradients (9 atoms, 2,601 k-points): 76 s on 4 vCPUs (Intel Xeon).", "r²SCAN single point with electric field gradients on a coarser k-mesh as a check (9 atoms, 1,125 k-points): 71 s on 4 vCPUs (Intel Xeon).", "r²SCAN single point (9 atoms, 576 k-points): 46 s on 4 vCPUs (Intel Xeon).", "Together these used 13 vCPU-minutes."]}}